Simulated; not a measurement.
{"material": "amorphous Zr₀.₈Al₀.₂O₁.₉ on GaN", "family": "amorphous insulators on GaN and silicon carbide", "design": {"channel": "GaN", "host": "Zr", "guest": "Al", "share": 0.2, "nitrogen": 0}, "what": "one periodic stack of amorphous Zr₀.₈Al₀.₂O₁.₉ and GaN(0001), with two interfaces", "formula": "Al8Ga120Zr32H18N120O85", "method": "Quenched from the melt with the learned potential PET-MAD, and partly relaxed in r²SCAN with the channel's inner planes held. The barriers use this stack's line-up, HSE06 edges for the channel, and dielectric-dependent PBE0 edges for the vibrating glass. The channel is two mirrored halves, whose backs are capped with hydrogen and face each other across a gap.", "check_against_measurements": {"summary": "Barriers for holes were compared with 18 photoemission values from three groups, mostly of simple oxides on GaN. A change of insulator within one group's values was 0.63 eV off, against 1.03 eV for predicting no change, but among the metal oxides alone it was hardly better than predicting no change. Barriers for electrons failed the same check (1.6 eV off, no better than no change), and oxynitrides, the interface's own dipole and the other properties are unchecked.", "properties": {"barrier for holes": {"bar": "missed, with an error in a change of 0.63 eV, where 0.5 was allowed and predicting no change gives 1.03", "least_change_taken_as_resolved": "0.65 eV"}}, "failed": {"barrier for electrons": "an error in a change of 1.63 eV, against a bar of 0.50 and 1.60 for predicting no change"}}, "known_limit": "Against 12 measured cases on GaN and SiC, ten of this method's conduction edges were within about 0.8 eV, as often high as low. MgO's was about 3 eV too low, and that of an oxide of Al and Ti 1.5 eV too high. So a change in the barrier for electrons between insulators was no better than predicting none.", "caveats": ["By our own rule, a cell is partly crystallised if its cations' strongest Bragg peak is over half a perfect crystal's. Glassy ones have 0.15 to 0.4 of it, and some lie between.", "The hybrid's gaps of these glasses can miss those of real films by about 2 eV either way. Silica's is 9.9 eV against a measured 8.9 (Afanas'ev and Stesmans, 2000), and MgO's barriers on GaN are 2.3 eV for holes and 0.1 for electrons, against a measured 1.2 and 2.8 (Supardan and colleagues, 2019)."], "against_photoemission": "This very pair wasn't compared. In the check's ZrO₂ on GaN, the insulator's conduction edge over the channel's valence edge is 0.32 eV below one group's measured value, and the barrier for holes is 0.75 eV above one group's measured value. This design may miss by another amount.", "quench_ps": 13.8, "partly_crystallised": false, "strongest_bragg_peak_of_the_cations": 0.238, "barriers_ev": {"electrons": 1.805, "holes": 0.839}, "r2scan_gap_at_one_k_point_ev": 2.162, "largest_force_left_ev_angstrom": 0.039, "structure_from_learned_potential": {"lattice_angstrom": [[9.567, 5.524, 0.0], [-9.567, 5.524, 0.0], [0.0, 0.0, 46.609]], "sites_fractional": [["Ga", 0.9996, 0.5002, 0.6033], ["Ga", 0.1677, 0.8363, 0.6036], ["Ga", 0.0043, 0.0099, 0.5991], ["Ga", 0.1687, 0.3349, 0.6027], ["Ga", 0.3334, 0.6699, 0.6013], ["Ga", 0.3362, 0.1683, 0.6012], ["Ga", 0.5006, 0.5012, 0.602], ["Ga", 0.6659, 0.8334, 0.6013], ["Ga", 0.5027, 0.0035, 0.6003], ["Ga", 0.6698, 0.3405, 0.6012], ["Ga", 0.8347, 0.6696, 0.6048], ["Ga", 0.8325, 0.167, 0.6031], ["N", 0.1649, 0.6679, 0.589], ["N", 0.3333, 0.9997, 0.588], ["N", 0.1737, 0.1742, 0.5866], ["N", 0.3342, 0.5029, 0.5886], ["N", 0.5005, 0.8352, 0.5877], ["N", 0.5018, 0.336, 0.588], ["N", 0.6688, 0.667, 0.5887], ["N", 0.8313, 0.0024, 0.5874], ["N", 0.67, 0.1722, 0.5884], ["N", 0.8371, 0.5061, 0.5887], ["N", 0.0007, 0.8367, 0.5898], ["N", 0.0, 0.3323, 0.5892], ["Ga", 0.1661, 0.6667, 0.5468], ["Ga", 0.3327, 0.9995, 0.5463], ["Ga", 0.1681, 0.1685, 0.5456], ["Ga", 0.3333, 0.5, 0.5466], ["Ga", 0.5001, 0.8333, 0.546], ["Ga", 0.5001, 0.3337, 0.5462], ["Ga", 0.6675, 0.6665, 0.5467], ["Ga", 0.8326, 0.0007, 0.546], ["Ga", 0.6678, 0.1677, 0.5463], ["Ga", 0.8343, 0.5014, 0.5468], ["Ga", 0.9999, 0.8328, 0.547], ["Ga", 0.0, 0.3329, 0.547], ["N", 0.0, 0.5, 0.5325], ["N", 0.1667, 0.8333, 0.5325], ["N", 0.0, 0.0, 0.5325], ["N", 0.1667, 0.3333, 0.5325], ["N", 0.3333, 0.6667, 0.5325], ["N", 0.3333, 0.1667, 0.5325], ["N", 0.5, 0.5, 0.5325], ["N", 0.6667, 0.8333, 0.5325], ["N", 0.5, 0.0, 0.5325], ["N", 0.6667, 0.3333, 0.5325], ["N", 0.8333, 0.6667, 0.5325], ["N", 0.8333, 0.1667, 0.5325], ["Ga", 0.0, 0.5, 0.4905], ["Ga", 0.1667, 0.8333, 0.4905], ["Ga", 0.0, 0.0, 0.4905], ["Ga", 0.1667, 0.3333, 0.4905], ["Ga", 0.3333, 0.6667, 0.4905], ["Ga", 0.3333, 0.1667, 0.4905], ["Ga", 0.5, 0.5, 0.4905], ["Ga", 0.6667, 0.8333, 0.4905], ["Ga", 0.5, 0.0, 0.4905], ["Ga", 0.6667, 0.3333, 0.4905], ["Ga", 0.8333, 0.6667, 0.4905], ["Ga", 0.8333, 0.1667, 0.4905], ["N", 0.1667, 0.6667, 0.4768], ["N", 0.3333, 1.0, 0.4768], ["N", 0.1667, 0.1667, 0.4768], ["N", 0.3333, 0.5, 0.4768], ["N", 0.5, 0.8333, 0.4768], ["N", 0.5, 0.3333, 0.4768], ["N", 0.6667, 0.6667, 0.4768], ["N", 0.8333, 1.0, 0.4768], ["N", 0.6667, 0.1667, 0.4768], ["N", 0.8333, 0.5, 0.4768], ["N", 0.0, 0.8333, 0.4768], ["N", 1.0, 0.3333, 0.4768], ["Ga", 0.1667, 0.6667, 0.4348], ["Ga", 0.3333, 1.0, 0.4348], ["Ga", 0.1667, 0.1667, 0.4348], ["Ga", 0.3333, 0.5, 0.4348], ["Ga", 0.5, 0.8333, 0.4348], ["Ga", 0.5, 0.3333, 0.4348], ["Ga", 0.6667, 0.6667, 0.4348], ["Ga", 0.8333, 1.0, 0.4348], ["Ga", 0.6667, 0.1667, 0.4348], ["Ga", 0.8333, 0.5, 0.4348], ["Ga", 0.0, 0.8333, 0.4348], ["Ga", 1.0, 0.3333, 0.4348], ["N", 0.0, 0.5, 0.4211], ["N", 0.1667, 0.8333, 0.4211], ["N", 0.0, 0.0, 0.4211], ["N", 0.1667, 0.3333, 0.4211], ["N", 0.3333, 0.6667, 0.4211], ["N", 0.3333, 0.1667, 0.4211], ["N", 0.5, 0.5, 0.4211], ["N", 0.6667, 0.8333, 0.4211], ["N", 0.5, 0.0, 0.4211], ["N", 0.6667, 0.3333, 0.4211], ["N", 0.8333, 0.6667, 0.4211], ["N", 0.8333, 0.1667, 0.4211], ["Ga", 0.0, 0.5, 0.3791], ["Ga", 0.1667, 0.8333, 0.3791], ["Ga", 0.0, 0.0, 0.3791], ["Ga", 0.1667, 0.3333, 0.3791], ["Ga", 0.3333, 0.6667, 0.3791], ["Ga", 0.3333, 0.1667, 0.3791], ["Ga", 0.5, 0.5, 0.3791], ["Ga", 0.6667, 0.8333, 0.3791], ["Ga", 0.5, 0.0, 0.3791], ["Ga", 0.6667, 0.3333, 0.3791], ["Ga", 0.8333, 0.6667, 0.3791], ["Ga", 0.8333, 0.1667, 0.3791], ["N", 0.1667, 0.6667, 0.3654], ["N", 0.3333, 1.0, 0.3654], ["N", 0.1667, 0.1667, 0.3654], ["N", 0.3333, 0.5, 0.3654], ["N", 0.5, 0.8333, 0.3654], ["N", 0.5, 0.3333, 0.3654], ["N", 0.6667, 0.6667, 0.3654], ["N", 0.8333, 1.0, 0.3654], ["N", 0.6667, 0.1667, 0.3654], ["N", 0.8333, 0.5, 0.3654], ["N", 0.0, 0.8333, 0.3654], ["N", 1.0, 0.3333, 0.3654], ["H", 0.3333, 1.0, 0.3435], ["H", 0.1667, 0.1667, 0.3435], ["H", 0.3333, 0.5, 0.3435], ["H", 0.5, 0.8333, 0.3435], ["H", 0.6667, 0.6667, 0.3435], ["H", 0.6667, 0.1667, 0.3435], ["H", 0.8333, 0.5, 0.3435], ["H", 0.0, 0.8333, 0.3435], ["H", 1.0, 0.3333, 0.3435], ["Ga", 0.995, 0.5051, 0.9998], ["Ga", 0.167, 0.8343, 0.9989], ["Ga", 0.9978, 1.0, 0.0078], ["Ga", 0.1619, 0.3383, 0.0001], ["Ga", 0.3292, 0.6698, 0.9981], ["Ga", 0.3312, 0.1692, 0.0], ["Ga", 0.4942, 0.4968, 0.9992], ["Ga", 0.6645, 0.83, 0.9998], ["Ga", 0.4982, 0.0007, 1.0], ["Ga", 0.661, 0.331, 0.0002], ["Ga", 0.8319, 0.6674, 0.0016], ["Ga", 0.8255, 0.1655, 0.0008], ["N", 0.1638, 0.6685, 0.0142], ["N", 0.3306, 0.002, 0.0133], ["N", 0.1636, 0.1702, 0.0136], ["N", 0.3311, 0.5034, 0.013], ["N", 0.4991, 0.8334, 0.013], ["N", 0.4951, 0.334, 0.0143], ["N", 0.6623, 0.6637, 0.0137], ["N", 0.8298, 0.9975, 0.0144], ["N", 0.661, 0.1657, 0.015], ["N", 0.8273, 0.4989, 0.014], ["N", 0.0011, 0.8343, 0.0144], ["N", 0.9934, 0.3342, 0.013], ["Ga", 0.1668, 0.6668, 0.0555], ["Ga", 0.3332, 0.0001, 0.0553], ["Ga", 0.1686, 0.1691, 0.0564], ["Ga", 0.334, 0.5016, 0.0551], ["Ga", 0.4993, 0.833, 0.0552], ["Ga", 0.5, 0.334, 0.0557], ["Ga", 0.6655, 0.6658, 0.0556], ["Ga", 0.831, 0.9995, 0.0567], ["Ga", 0.6653, 0.1664, 0.0561], ["Ga", 0.8326, 0.499, 0.0557], ["Ga", 0.0009, 0.8318, 0.0567], ["Ga", 0.9991, 0.3339, 0.0553], ["N", 0.0, 0.5, 0.0695], ["N", 0.1667, 0.8333, 0.0695], ["N", 0.0, 0.0, 0.0695], ["N", 0.1667, 0.3333, 0.0695], ["N", 0.3333, 0.6667, 0.0695], ["N", 0.3333, 0.1667, 0.0695], ["N", 0.5, 0.5, 0.0695], ["N", 0.6667, 0.8333, 0.0695], ["N", 0.5, 0.0, 0.0695], ["N", 0.6667, 0.3333, 0.0695], ["N", 0.8333, 0.6667, 0.0695], ["N", 0.8333, 0.1667, 0.0695], ["Ga", 0.0, 0.5, 0.1114], ["Ga", 0.1667, 0.8333, 0.1114], ["Ga", 0.0, 0.0, 0.1114], ["Ga", 0.1667, 0.3333, 0.1114], ["Ga", 0.3333, 0.6667, 0.1114], ["Ga", 0.3333, 0.1667, 0.1114], ["Ga", 0.5, 0.5, 0.1114], ["Ga", 0.6667, 0.8333, 0.1114], ["Ga", 0.5, 0.0, 0.1114], ["Ga", 0.6667, 0.3333, 0.1114], ["Ga", 0.8333, 0.6667, 0.1114], ["Ga", 0.8333, 0.1667, 0.1114], ["N", 0.1667, 0.6667, 0.1252], ["N", 0.3333, 1.0, 0.1252], ["N", 0.1667, 0.1667, 0.1252], ["N", 0.3333, 0.5, 0.1252], ["N", 0.5, 0.8333, 0.1252], ["N", 0.5, 0.3333, 0.1252], ["N", 0.6667, 0.6667, 0.1252], ["N", 0.8333, 1.0, 0.1252], ["N", 0.6667, 0.1667, 0.1252], ["N", 0.8333, 0.5, 0.1252], ["N", 0.0, 0.8333, 0.1252], ["N", 1.0, 0.3333, 0.1252], ["Ga", 0.1667, 0.6667, 0.1672], ["Ga", 0.3333, 1.0, 0.1672], ["Ga", 0.1667, 0.1667, 0.1672], ["Ga", 0.3333, 0.5, 0.1672], ["Ga", 0.5, 0.8333, 0.1672], ["Ga", 0.5, 0.3333, 0.1672], ["Ga", 0.6667, 0.6667, 0.1672], ["Ga", 0.8333, 1.0, 0.1672], ["Ga", 0.6667, 0.1667, 0.1672], ["Ga", 0.8333, 0.5, 0.1672], ["Ga", 0.0, 0.8333, 0.1672], ["Ga", 1.0, 0.3333, 0.1672], ["N", 0.0, 0.5, 0.1809], ["N", 0.1667, 0.8333, 0.1809], ["N", 0.0, 0.0, 0.1809], ["N", 0.1667, 0.3333, 0.1809], ["N", 0.3333, 0.6667, 0.1809], ["N", 0.3333, 0.1667, 0.1809], ["N", 0.5, 0.5, 0.1809], ["N", 0.6667, 0.8333, 0.1809], ["N", 0.5, 0.0, 0.1809], ["N", 0.6667, 0.3333, 0.1809], ["N", 0.8333, 0.6667, 0.1809], ["N", 0.8333, 0.1667, 0.1809], ["Ga", 0.0, 0.5, 0.2229], ["Ga", 0.1667, 0.8333, 0.2229], ["Ga", 0.0, 0.0, 0.2229], ["Ga", 0.1667, 0.3333, 0.2229], ["Ga", 0.3333, 0.6667, 0.2229], ["Ga", 0.3333, 0.1667, 0.2229], ["Ga", 0.5, 0.5, 0.2229], ["Ga", 0.6667, 0.8333, 0.2229], ["Ga", 0.5, 0.0, 0.2229], ["Ga", 0.6667, 0.3333, 0.2229], ["Ga", 0.8333, 0.6667, 0.2229], ["Ga", 0.8333, 0.1667, 0.2229], ["N", 0.1667, 0.6667, 0.2366], ["N", 0.3333, 1.0, 0.2366], ["N", 0.1667, 0.1667, 0.2366], ["N", 0.3333, 0.5, 0.2366], ["N", 0.5, 0.8333, 0.2366], ["N", 0.5, 0.3333, 0.2366], ["N", 0.6667, 0.6667, 0.2366], ["N", 0.8333, 1.0, 0.2366], ["N", 0.6667, 0.1667, 0.2366], ["N", 0.8333, 0.5, 0.2366], ["N", 0.0, 0.8333, 0.2366], ["N", 1.0, 0.3333, 0.2366], ["H", 0.3333, 1.0, 0.2585], ["H", 0.1667, 0.1667, 0.2585], ["H", 0.3333, 0.5, 0.2585], ["H", 0.5, 0.8333, 0.2585], ["H", 0.6667, 0.6667, 0.2585], ["H", 0.6667, 0.1667, 0.2585], ["H", 0.8333, 0.5, 0.2585], ["H", 0.0, 0.8333, 0.2585], ["H", 1.0, 0.3333, 0.2585], ["O", 0.6293, 0.2867, 0.7494], ["O", 0.9746, 0.858, 0.9101], ["O", 0.5604, 0.61, 0.6926], ["O", 0.6551, 0.4229, 0.8115], ["Zr", 0.9491, 0.8191, 0.8277], ["O", 0.5946, 0.6857, 0.9047], ["Zr", 0.7297, 0.8389, 0.7703], ["Zr", 0.4433, 0.8848, 0.7742], ["O", 0.9889, 0.133, 0.8084], ["O", 0.496, 0.4913, 0.9587], ["O", 0.7998, 0.3907, 0.867], ["O", 0.8145, 0.1603, 0.6452], ["O", 0.57, 0.439, 0.8646], ["O", 0.8646, 0.4909, 0.7752], ["Zr", 0.9138, 0.6764, 0.7522], ["O", 0.8253, 0.5973, 0.6982], ["Zr", 0.638, 0.1915, 0.6671], ["Zr", 0.7964, 0.065, 0.8273], ["O", 0.8402, 0.266, 0.8199], ["O", 0.4678, 0.8359, 0.913], ["O", 0.1748, 0.8305, 0.6437], ["O", 0.3716, 0.1689, 0.8013], ["O", 0.9912, 0.9284, 0.6768], ["Zr", 0.1372, 0.3091, 0.8369], ["Zr", 0.6634, 0.6364, 0.9377], ["O", 0.7375, 0.6801, 0.7511], ["O", 0.3464, 0.9794, 0.9137], ["Zr", 0.9947, 0.7131, 0.9321], ["Al", 0.3293, 0.5136, 0.7806], ["Zr", 0.8504, 0.4482, 0.8188], ["O", 0.9779, 0.7957, 0.7864], ["O", 0.1703, 0.4871, 0.6895], ["O", 0.0054, 0.1625, 0.6886], ["Zr", 0.0147, 0.0196, 0.7203], ["O", 0.3222, 0.1628, 0.6402], ["O", 0.8475, 0.6963, 0.9625], ["Zr", 0.9978, 0.3432, 0.6695], ["O", 0.2906, 0.4849, 0.9113], ["O", 0.0146, 0.0743, 0.6357], ["Al", 0.2836, 0.3476, 0.7281], ["Zr", 0.6034, 0.5759, 0.8282], ["O", 0.7749, 0.1097, 0.9644], ["O", 0.9629, 0.2011, 0.8637], ["O", 0.4756, 0.0358, 0.6918], ["O", 0.1661, 0.8381, 0.9593], ["O", 0.0193, 0.8363, 0.724], ["O", 0.6261, 0.2955, 0.9624], ["O", 0.1438, 0.9378, 0.8388], ["Al", 0.0291, 0.2097, 0.7732], ["O", 0.1723, 0.3692, 0.7932], ["O", 0.6646, 0.8114, 0.9596], ["O", 0.7375, 0.7623, 0.8096], ["O", 0.3457, 0.6852, 0.6414], ["Zr", 0.66, 0.5096, 0.6714], ["O", 0.3035, 0.6803, 0.9595], ["Al", 0.3142, 0.8293, 0.9379], ["O", 0.9067, 0.0014, 0.7572], ["Zr", 0.3519, 0.8509, 0.6655], ["Zr", 0.511, 0.323, 0.78], ["O", 0.7857, 0.572, 0.9123], ["O", 0.6668, 0.3501, 0.6411], ["O", 0.1343, 0.1694, 0.9097], ["Zr", 0.2446, 0.6847, 0.8285], ["O", 0.9123, 0.2579, 0.7585], ["O", 0.3613, 0.6708, 0.7968], ["O", 0.4307, 0.2784, 0.9082], ["Zr", 0.8338, 0.3535, 0.7399], ["O", 0.4078, 0.3108, 0.7427], ["O", 0.8165, 0.286, 0.6948], ["O", 0.2308, 0.0985, 0.7047], ["O", 0.9889, 0.4712, 0.6422], ["O", 0.1828, 0.3522, 0.6434], ["O", 0.3106, 0.3566, 0.6906], ["O", 0.4686, 0.4868, 0.7928], ["O", 0.3529, 0.7871, 0.8644], ["O", 0.3252, 0.1842, 0.9605], ["O", 0.9645, 0.3583, 0.9135], ["O", 0.1871, 0.7649, 0.6941], ["O", 0.6266, 0.134, 0.9105], ["Zr", 0.2088, 0.6315, 0.7226], ["O", 0.5586, 0.8048, 0.7465], ["Zr", 0.4329, 0.1543, 0.7208], ["O", 0.6644, 0.0523, 0.8603], ["O", 0.7533, 0.9065, 0.7016], ["Zr", 0.481, 0.1647, 0.9368], ["Al", 0.7441, 0.5092, 0.877], ["O", 0.6839, 0.8455, 0.6402], ["Zr", 0.6571, 0.971, 0.9371], ["O", 0.886, 0.9407, 0.8511], ["Al", 0.5829, 0.7665, 0.71], ["Zr", 0.4698, 0.9845, 0.8798], ["Zr", 0.9647, 0.0157, 0.891], ["Zr", 0.3696, 0.5424, 0.6688], ["O", 0.0025, 0.548, 0.7291], ["O", 0.3, 0.5057, 0.7427], ["O", 0.508, 0.0128, 0.6401], ["O", 0.5011, 0.6451, 0.8501], ["Zr", 0.1896, 0.1733, 0.6653], ["O", 0.6573, 0.959, 0.7952], ["O", 0.5013, 0.5055, 0.642], ["O", 0.996, 0.5338, 0.9609], ["O", 0.2641, 0.752, 0.7557], ["O", 0.167, 0.3573, 0.9607], ["O", 0.431, 0.0319, 0.7525], ["Zr", 0.0008, 0.7536, 0.6796], ["Al", 0.4199, 0.2739, 0.8696], ["Zr", 0.1269, 0.5001, 0.9353], ["O", 0.0427, 0.6182, 0.8248], ["O", 0.5723, 0.3096, 0.6912], ["Zr", 0.4147, 0.6544, 0.8861], ["O", 0.4739, 0.9803, 0.9599], ["O", 0.2787, 0.2754, 0.8529], ["Zr", 0.2849, 0.3114, 0.9319], ["O", 0.1302, 0.2098, 0.7431], ["O", 0.2124, 0.5089, 0.8499], ["O", 0.3555, 0.9043, 0.8125], ["O", 0.8156, 0.6313, 0.8477], ["O", 0.8338, 0.6581, 0.6451], ["Al", 0.3139, 0.0323, 0.8256], ["O", 0.4164, 0.7355, 0.6946], ["Zr", 0.8218, 0.237, 0.8865], ["O", 0.156, 0.6835, 0.9162], ["O", 0.4189, 0.1173, 0.8579], ["O", 0.8115, 0.0344, 0.9082], ["Zr", 0.8381, 0.985, 0.6625]]}, "structure_after_r2scan": {"lattice_angstrom": [[9.567, 5.524, 0.0], [-9.567, 5.524, 0.0], [0.0, 0.0, 46.609]], "sites_fractional": [["Ga", 0.0003, 0.4974, 0.6036], ["Ga", 0.1687, 0.8338, 0.6036], ["Ga", 0.0047, 0.0072, 0.5989], ["Ga", 0.1695, 0.3323, 0.6027], ["Ga", 0.3343, 0.6672, 0.6014], ["Ga", 0.3367, 0.166, 0.6008], ["Ga", 0.5016, 0.4989, 0.6019], ["Ga", 0.6671, 0.8313, 0.6011], ["Ga", 0.5029, 0.0008, 0.6002], ["Ga", 0.6701, 0.3374, 0.6012], ["Ga", 0.835, 0.6667, 0.6046], ["Ga", 0.8329, 0.164, 0.603], ["N", 0.1657, 0.6653, 0.589], ["N", 0.3339, 0.9975, 0.5879], ["N", 0.1739, 0.1719, 0.5866], ["N", 0.335, 0.5006, 0.5886], ["N", 0.5012, 0.8328, 0.5876], ["N", 0.5028, 0.3341, 0.5878], ["N", 0.6696, 0.6649, 0.5886], ["N", 0.8323, 0.0006, 0.5873], ["N", 0.6705, 0.1697, 0.5884], ["N", 0.8378, 0.5033, 0.5888], ["N", 0.0015, 0.8343, 0.5898], ["N", 0.0008, 0.3301, 0.5893], ["Ga", 0.1661, 0.6663, 0.5469], ["Ga", 0.3327, 0.9993, 0.5463], ["Ga", 0.1682, 0.1684, 0.5456], ["Ga", 0.3334, 0.4998, 0.5466], ["Ga", 0.5002, 0.833, 0.5461], ["Ga", 0.5003, 0.3336, 0.5462], ["Ga", 0.6676, 0.6663, 0.5467], ["Ga", 0.8327, 0.0006, 0.546], ["Ga", 0.6678, 0.1675, 0.5464], ["Ga", 0.8345, 0.5011, 0.5469], ["Ga", 0.9999, 0.8325, 0.5471], ["Ga", 0.0001, 0.3327, 0.5471], ["N", 0.0, 0.5, 0.5325], ["N", 0.1667, 0.8333, 0.5325], ["N", 0.0, 0.0, 0.5325], ["N", 0.1667, 0.3333, 0.5325], ["N", 0.3333, 0.6667, 0.5325], ["N", 0.3333, 0.1667, 0.5325], ["N", 0.5, 0.5, 0.5325], ["N", 0.6667, 0.8333, 0.5325], ["N", 0.5, 0.0, 0.5325], ["N", 0.6667, 0.3333, 0.5325], ["N", 0.8333, 0.6667, 0.5325], ["N", 0.8333, 0.1667, 0.5325], ["Ga", 0.0, 0.5, 0.4905], ["Ga", 0.1667, 0.8333, 0.4905], ["Ga", 0.0, 0.0, 0.4905], ["Ga", 0.1667, 0.3333, 0.4905], ["Ga", 0.3333, 0.6667, 0.4905], ["Ga", 0.3333, 0.1667, 0.4905], ["Ga", 0.5, 0.5, 0.4905], ["Ga", 0.6667, 0.8333, 0.4905], ["Ga", 0.5, 0.0, 0.4905], ["Ga", 0.6667, 0.3333, 0.4905], ["Ga", 0.8333, 0.6667, 0.4905], ["Ga", 0.8333, 0.1667, 0.4905], ["N", 0.1667, 0.6667, 0.4768], ["N", 0.3333, 1.0, 0.4768], ["N", 0.1667, 0.1667, 0.4768], ["N", 0.3333, 0.5, 0.4768], ["N", 0.5, 0.8333, 0.4768], ["N", 0.5, 0.3333, 0.4768], ["N", 0.6667, 0.6667, 0.4768], ["N", 0.8333, 1.0, 0.4768], ["N", 0.6667, 0.1667, 0.4768], ["N", 0.8333, 0.5, 0.4768], ["N", 0.0, 0.8333, 0.4768], ["N", 1.0, 0.3333, 0.4768], ["Ga", 0.1667, 0.6667, 0.4348], ["Ga", 0.3333, 1.0, 0.4348], ["Ga", 0.1667, 0.1667, 0.4348], ["Ga", 0.3333, 0.5, 0.4348], ["Ga", 0.5, 0.8333, 0.4348], ["Ga", 0.5, 0.3333, 0.4348], ["Ga", 0.6667, 0.6667, 0.4348], ["Ga", 0.8333, 1.0, 0.4348], ["Ga", 0.6667, 0.1667, 0.4348], ["Ga", 0.8333, 0.5, 0.4348], ["Ga", 0.0, 0.8333, 0.4348], ["Ga", 1.0, 0.3333, 0.4348], ["N", 0.0, 0.5, 0.4211], ["N", 0.1667, 0.8333, 0.4211], ["N", 0.0, 0.0, 0.4211], ["N", 0.1667, 0.3333, 0.4211], ["N", 0.3333, 0.6667, 0.4211], ["N", 0.3333, 0.1667, 0.4211], ["N", 0.5, 0.5, 0.4211], ["N", 0.6667, 0.8333, 0.4211], ["N", 0.5, 0.0, 0.4211], ["N", 0.6667, 0.3333, 0.4211], ["N", 0.8333, 0.6667, 0.4211], ["N", 0.8333, 0.1667, 0.4211], ["Ga", 0.0, 0.5, 0.3791], ["Ga", 0.1667, 0.8333, 0.3791], ["Ga", 0.0, 0.0, 0.3791], ["Ga", 0.1667, 0.3333, 0.3791], ["Ga", 0.3333, 0.6667, 0.3791], ["Ga", 0.3333, 0.1667, 0.3791], ["Ga", 0.5, 0.5, 0.3791], ["Ga", 0.6667, 0.8333, 0.3791], ["Ga", 0.5, 0.0, 0.3791], ["Ga", 0.6667, 0.3333, 0.3791], ["Ga", 0.8333, 0.6667, 0.3791], ["Ga", 0.8333, 0.1667, 0.3791], ["N", 0.1667, 0.6667, 0.3654], ["N", 0.3333, 1.0, 0.3654], ["N", 0.1667, 0.1667, 0.3654], ["N", 0.3333, 0.5, 0.3654], ["N", 0.5, 0.8333, 0.3654], ["N", 0.5, 0.3333, 0.3654], ["N", 0.6667, 0.6667, 0.3654], ["N", 0.8333, 1.0, 0.3654], ["N", 0.6667, 0.1667, 0.3654], ["N", 0.8333, 0.5, 0.3654], ["N", 0.0, 0.8333, 0.3654], ["N", 1.0, 0.3333, 0.3654], ["H", 0.3333, 1.0, 0.3435], ["H", 0.1667, 0.1667, 0.3435], ["H", 0.3333, 0.5, 0.3435], ["H", 0.5, 0.8333, 0.3435], ["H", 0.6667, 0.6667, 0.3435], ["H", 0.6667, 0.1667, 0.3435], ["H", 0.8333, 0.5, 0.3435], ["H", 0.0, 0.8333, 0.3435], ["H", 1.0, 0.3333, 0.3435], ["Ga", 0.9963, 0.5037, 0.9993], ["Ga", 0.1689, 0.8338, 0.9987], ["Ga", 0.999, 0.9997, 0.0072], ["Ga", 0.1634, 0.3376, 0.9997], ["Ga", 0.3301, 0.6685, 0.9977], ["Ga", 0.3332, 0.1685, 0.9996], ["Ga", 0.496, 0.4964, 0.999], ["Ga", 0.6657, 0.8295, 0.9996], ["Ga", 0.4997, 0.9998, 0.9997], ["Ga", 0.6621, 0.3298, 0.9997], ["Ga", 0.8339, 0.6672, 0.0016], ["Ga", 0.8272, 0.165, 0.0005], ["N", 0.1649, 0.6676, 0.014], ["N", 0.3325, 0.0014, 0.0132], ["N", 0.1655, 0.1699, 0.0133], ["N", 0.3326, 0.5027, 0.0129], ["N", 0.5, 0.8323, 0.0129], ["N", 0.4967, 0.3335, 0.0142], ["N", 0.6642, 0.6635, 0.0136], ["N", 0.831, 0.997, 0.0144], ["N", 0.6626, 0.1649, 0.0148], ["N", 0.8287, 0.4981, 0.0137], ["N", 0.0032, 0.8345, 0.0143], ["N", 0.9952, 0.3337, 0.0129], ["Ga", 0.1669, 0.6667, 0.0553], ["Ga", 0.3335, 0.0001, 0.0551], ["Ga", 0.1688, 0.1692, 0.0562], ["Ga", 0.3341, 0.5016, 0.0549], ["Ga", 0.4993, 0.8329, 0.055], ["Ga", 0.5002, 0.334, 0.0555], ["Ga", 0.6656, 0.6658, 0.0555], ["Ga", 0.8311, 0.9995, 0.0565], ["Ga", 0.6654, 0.1664, 0.0558], ["Ga", 0.8326, 0.4987, 0.0555], ["Ga", 0.0012, 0.8319, 0.0565], ["Ga", 0.9993, 0.3339, 0.0552], ["N", 0.0, 0.5, 0.0695], ["N", 0.1667, 0.8333, 0.0695], ["N", 0.0, 0.0, 0.0695], ["N", 0.1667, 0.3333, 0.0695], ["N", 0.3333, 0.6667, 0.0695], ["N", 0.3333, 0.1667, 0.0695], ["N", 0.5, 0.5, 0.0695], ["N", 0.6667, 0.8333, 0.0695], ["N", 0.5, 0.0, 0.0695], ["N", 0.6667, 0.3333, 0.0695], ["N", 0.8333, 0.6667, 0.0695], ["N", 0.8333, 0.1667, 0.0695], ["Ga", 0.0, 0.5, 0.1114], ["Ga", 0.1667, 0.8333, 0.1114], ["Ga", 0.0, 0.0, 0.1114], ["Ga", 0.1667, 0.3333, 0.1114], ["Ga", 0.3333, 0.6667, 0.1114], ["Ga", 0.3333, 0.1667, 0.1114], ["Ga", 0.5, 0.5, 0.1114], ["Ga", 0.6667, 0.8333, 0.1114], ["Ga", 0.5, 0.0, 0.1114], ["Ga", 0.6667, 0.3333, 0.1114], ["Ga", 0.8333, 0.6667, 0.1114], ["Ga", 0.8333, 0.1667, 0.1114], ["N", 0.1667, 0.6667, 0.1252], ["N", 0.3333, 1.0, 0.1252], ["N", 0.1667, 0.1667, 0.1252], ["N", 0.3333, 0.5, 0.1252], ["N", 0.5, 0.8333, 0.1252], ["N", 0.5, 0.3333, 0.1252], ["N", 0.6667, 0.6667, 0.1252], ["N", 0.8333, 1.0, 0.1252], ["N", 0.6667, 0.1667, 0.1252], ["N", 0.8333, 0.5, 0.1252], ["N", 0.0, 0.8333, 0.1252], ["N", 1.0, 0.3333, 0.1252], ["Ga", 0.1667, 0.6667, 0.1672], ["Ga", 0.3333, 1.0, 0.1672], ["Ga", 0.1667, 0.1667, 0.1672], ["Ga", 0.3333, 0.5, 0.1672], ["Ga", 0.5, 0.8333, 0.1672], ["Ga", 0.5, 0.3333, 0.1672], ["Ga", 0.6667, 0.6667, 0.1672], ["Ga", 0.8333, 1.0, 0.1672], ["Ga", 0.6667, 0.1667, 0.1672], ["Ga", 0.8333, 0.5, 0.1672], ["Ga", 0.0, 0.8333, 0.1672], ["Ga", 1.0, 0.3333, 0.1672], ["N", 0.0, 0.5, 0.1809], ["N", 0.1667, 0.8333, 0.1809], ["N", 0.0, 0.0, 0.1809], ["N", 0.1667, 0.3333, 0.1809], ["N", 0.3333, 0.6667, 0.1809], ["N", 0.3333, 0.1667, 0.1809], ["N", 0.5, 0.5, 0.1809], ["N", 0.6667, 0.8333, 0.1809], ["N", 0.5, 0.0, 0.1809], ["N", 0.6667, 0.3333, 0.1809], ["N", 0.8333, 0.6667, 0.1809], ["N", 0.8333, 0.1667, 0.1809], ["Ga", 0.0, 0.5, 0.2229], ["Ga", 0.1667, 0.8333, 0.2229], ["Ga", 0.0, 0.0, 0.2229], ["Ga", 0.1667, 0.3333, 0.2229], ["Ga", 0.3333, 0.6667, 0.2229], ["Ga", 0.3333, 0.1667, 0.2229], ["Ga", 0.5, 0.5, 0.2229], ["Ga", 0.6667, 0.8333, 0.2229], ["Ga", 0.5, 0.0, 0.2229], ["Ga", 0.6667, 0.3333, 0.2229], ["Ga", 0.8333, 0.6667, 0.2229], ["Ga", 0.8333, 0.1667, 0.2229], ["N", 0.1667, 0.6667, 0.2366], ["N", 0.3333, 1.0, 0.2366], ["N", 0.1667, 0.1667, 0.2366], ["N", 0.3333, 0.5, 0.2366], ["N", 0.5, 0.8333, 0.2366], ["N", 0.5, 0.3333, 0.2366], ["N", 0.6667, 0.6667, 0.2366], ["N", 0.8333, 1.0, 0.2366], ["N", 0.6667, 0.1667, 0.2366], ["N", 0.8333, 0.5, 0.2366], ["N", 0.0, 0.8333, 0.2366], ["N", 1.0, 0.3333, 0.2366], ["H", 0.3333, 1.0, 0.2585], ["H", 0.1667, 0.1667, 0.2585], ["H", 0.3333, 0.5, 0.2585], ["H", 0.5, 0.8333, 0.2585], ["H", 0.6667, 0.6667, 0.2585], ["H", 0.6667, 0.1667, 0.2585], ["H", 0.8333, 0.5, 0.2585], ["H", 0.0, 0.8333, 0.2585], ["H", 1.0, 0.3333, 0.2585], ["O", 0.6348, 0.2828, 0.7491], ["O", 0.9794, 0.8515, 0.9099], ["O", 0.5621, 0.6006, 0.6926], ["O", 0.6626, 0.4185, 0.812], ["Zr", 0.9587, 0.804, 0.8272], ["O", 0.605, 0.6853, 0.9043], ["Zr", 0.7353, 0.8245, 0.7701], ["Zr", 0.4495, 0.8751, 0.7741], ["O", 0.9888, 0.12, 0.8078], ["O", 0.5009, 0.4918, 0.9588], ["O", 0.8012, 0.3881, 0.8675], ["O", 0.8164, 0.1551, 0.6449], ["O", 0.5709, 0.4319, 0.8652], ["O", 0.8719, 0.479, 0.7763], ["Zr", 0.9192, 0.664, 0.7522], ["O", 0.8285, 0.5845, 0.6973], ["Zr", 0.6408, 0.1832, 0.6669], ["Zr", 0.8004, 0.0442, 0.828], ["O", 0.8533, 0.2605, 0.8245], ["O", 0.4738, 0.8338, 0.9131], ["O", 0.1783, 0.8264, 0.6435], ["O", 0.3843, 0.1666, 0.7999], ["O", 0.9925, 0.9189, 0.6767], ["Zr", 0.1343, 0.2976, 0.8356], ["Zr", 0.6694, 0.6361, 0.9382], ["O", 0.7396, 0.6614, 0.7519], ["O", 0.3498, 0.9742, 0.9133], ["Zr", 0.9984, 0.7089, 0.932], ["Al", 0.3308, 0.5044, 0.7808], ["Zr", 0.8552, 0.4404, 0.8201], ["O", 0.9827, 0.7885, 0.7855], ["O", 0.1728, 0.4785, 0.6894], ["O", 0.0078, 0.1544, 0.6883], ["Zr", 0.0201, 0.0086, 0.7199], ["O", 0.3247, 0.1598, 0.6397], ["O", 0.8523, 0.6963, 0.9626], ["Zr", 0.0006, 0.3368, 0.6694], ["O", 0.2942, 0.4817, 0.9106], ["O", 0.0156, 0.0663, 0.6359], ["Al", 0.2872, 0.3392, 0.7279], ["Zr", 0.607, 0.5697, 0.8289], ["O", 0.7826, 0.1122, 0.9638], ["O", 0.9675, 0.1836, 0.864], ["O", 0.4792, 0.0279, 0.6915], ["O", 0.1696, 0.8336, 0.9592], ["O", 0.0197, 0.8226, 0.7233], ["O", 0.6278, 0.2931, 0.962], ["O", 0.1517, 0.9374, 0.8372], ["Al", 0.0294, 0.1926, 0.7723], ["O", 0.1756, 0.3532, 0.7921], ["O", 0.6682, 0.8117, 0.9596], ["O", 0.7445, 0.7534, 0.81], ["O", 0.3476, 0.6788, 0.6414], ["Zr", 0.6618, 0.5004, 0.6713], ["O", 0.3069, 0.6766, 0.959], ["Al", 0.3174, 0.825, 0.9376], ["O", 0.9112, 0.9896, 0.7568], ["Zr", 0.3535, 0.8434, 0.6656], ["Zr", 0.5219, 0.3253, 0.7793], ["O", 0.787, 0.5664, 0.9132], ["O", 0.6683, 0.3425, 0.6411], ["O", 0.1358, 0.1639, 0.9103], ["Zr", 0.2415, 0.68, 0.8287], ["O", 0.9116, 0.2422, 0.7587], ["O", 0.3534, 0.6585, 0.797], ["O", 0.4305, 0.2712, 0.9077], ["Zr", 0.8373, 0.3414, 0.74], ["O", 0.4116, 0.3027, 0.7424], ["O", 0.8199, 0.2773, 0.6949], ["O", 0.2353, 0.0884, 0.7043], ["O", 0.992, 0.4673, 0.6425], ["O", 0.1841, 0.3452, 0.6432], ["O", 0.3137, 0.3484, 0.6904], ["O", 0.4754, 0.4853, 0.7928], ["O", 0.3564, 0.778, 0.8644], ["O", 0.3287, 0.1804, 0.9601], ["O", 0.9694, 0.353, 0.9112], ["O", 0.1871, 0.7505, 0.6935], ["O", 0.6309, 0.1313, 0.9094], ["Zr", 0.2121, 0.6217, 0.7227], ["O", 0.5628, 0.7905, 0.7469], ["Zr", 0.4378, 0.1465, 0.7209], ["O", 0.6654, 0.04, 0.8599], ["O", 0.7549, 0.8953, 0.7017], ["Zr", 0.4848, 0.1606, 0.9361], ["Al", 0.7443, 0.5042, 0.878], ["O", 0.6881, 0.8424, 0.6399], ["Zr", 0.6636, 0.9727, 0.9366], ["O", 0.8894, 0.9274, 0.851], ["Al", 0.5847, 0.7562, 0.71], ["Zr", 0.4726, 0.9781, 0.8792], ["Zr", 0.968, 0.0092, 0.8905], ["Zr", 0.3718, 0.5345, 0.6688], ["O", 0.0055, 0.5361, 0.7297], ["O", 0.3033, 0.4968, 0.7428], ["O", 0.5085, 0.0062, 0.6398], ["O", 0.4922, 0.63, 0.8497], ["Zr", 0.1917, 0.1654, 0.6652], ["O", 0.6637, 0.9455, 0.7954], ["O", 0.503, 0.4996, 0.6418], ["O", 0.9964, 0.5249, 0.9603], ["O", 0.2694, 0.7471, 0.7549], ["O", 0.1693, 0.3545, 0.9603], ["O", 0.4453, 0.0227, 0.7516], ["Zr", 0.0026, 0.743, 0.6788], ["Al", 0.42, 0.2668, 0.8692], ["Zr", 0.126, 0.4925, 0.9343], ["O", 0.0384, 0.6295, 0.8259], ["O", 0.5744, 0.2995, 0.6912], ["Zr", 0.4253, 0.6527, 0.887], ["O", 0.4777, 0.9789, 0.9597], ["O", 0.2807, 0.2708, 0.8524], ["Zr", 0.2872, 0.3065, 0.9315], ["O", 0.1333, 0.1992, 0.7423], ["O", 0.189, 0.4934, 0.8463], ["O", 0.3617, 0.8995, 0.8122], ["O", 0.8135, 0.6263, 0.8493], ["O", 0.8342, 0.6514, 0.6448], ["Al", 0.3223, 0.0303, 0.8243], ["O", 0.4195, 0.727, 0.6947], ["Zr", 0.8261, 0.2313, 0.8836], ["O", 0.1585, 0.6788, 0.9159], ["O", 0.4238, 0.1129, 0.8572], ["O", 0.8139, 0.0263, 0.9078], ["Zr", 0.8409, 0.9782, 0.6628]]}, "definitions": "The barrier for holes is the channel's valence edge less the insulator's, and that for electrons is the insulator's conduction edge less the channel's. By our own rule, the glass's valence edge passes over one filled level for every 20 anions, which in oxides usually puts it 0.2 to 0.7 eV under the highest, and with nitrogen can put it further. Its conduction edge passes over up to as many empty levels that are spread over fewer than ten atoms.", "run_times": ["r²SCAN and HSE06 on the channel's crystal (4 atoms): 11 s on 16 vCPUs (Intel Xeon).", "melt, quench and vibrations of the glass with PET-MAD, 6 runs (116 atoms): 927 to 3,151 s each on 4 vCPUs (AMD EPYC, Intel Xeon).", "r²SCAN relaxation of the glass in the DFT code, 6 runs (116 atoms): 116 to 660 s each on 16 vCPUs (AMD EPYC, Intel Xeon).", "levels of the glass in the DFT code, once with HSE06 and twice with dielectric-dependent PBE0, 6 runs (116 atoms): 345 to 671 s each on 16 vCPUs (AMD EPYC, Intel Xeon).", "melt and quench of the insulator on the channel with PET-MAD, 10 runs (293 atoms): 1,340 to 3,391 s each on 16 vCPUs (AMD EPYC, Intel Xeon).", "r²SCAN relaxation of the stack in the DFT code, 10 runs (383 atoms): 387 to 665 s each on 16 vCPUs (AMD EPYC, Intel Xeon)."]}